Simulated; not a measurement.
{"title": "Selective deposition: the packing of a layer of HBpin [pinacolborane] on bare W(110)", "series": [{"series": "Selective deposition: a layer of HBpin [pinacolborane] on each surface", "what_changes": "the surface"}, {"series": "Selective deposition: a layer of each inhibitor on bare W(110)", "what_changes": "the inhibitor"}], "layer": "a layer of BC₆H₁₂O₂ from HBpin, held by B–W and O–W bonds", "equation": "HBpin → BC₆H₁₂O₂* + ½ H₂", "notation": "A star marks what is bound to the surface.", "method": {"slab": "The slab was cut from the bulk crystal, with 4 atomic layers. The lowest 2 are held at the bulk's places. Its pattern was then repeated in a wider cell. For this record DFT relaxed all but the 42 held atoms of the slab's 84 (W₈₄), in a periodic cell of 12.94 by 12.94 Å at 118° (1.48 nm²) that is 25 Å high.", "dft": "Plane-wave PAW DFT, with a cutoff of 540 eV (around which the plane waves fade out), a 2×2 mesh of k-points shifted from Γ by 0.5 and 0.5 of a step, Gaussian smearing of 0.2 eV and a dipole correction. Each gas is one molecule in a box, at the same cutoff. Structures were converged on r²SCAN+rVV10's own forces, nearly always to 0.04 eV/Å, and to 0.1 unless a doubt says otherwise, by our optimiser, in which a learned potential only chooses the next point. Each energy is then a single point with a search for lower electronic states, magnetic ones included. The values in optB88-vdW, rev-vdW-DF2 and RPBE are such single points on r²SCAN+rVV10's structures, and not those methods' own minima or saddles. RPBE has no dispersion term, so can put a state that dispersion binds, as it does a large adsorbed molecule, far too high.", "form": "Its form is the product of a first reaction on the clean face: scission of its B–H bond. Our rule on r²SCAN+rVV10's rates picked it as the likeliest to last, of the forms that were calculated. The hydrogen that it leaves on the face is taken to go as H₂, with no barrier calculated. The fragment may well go on to lose more, which this layer leaves out.", "search": "Molecules were added one at a time, from 501 starts in all, which the potential PET-MAD (PET-MAD-S 1.6, learned from r²SCAN without spin), with D3(BJ) added, relaxed and ranked. The molecules could change their sites, and evenly spaced starts were tried too. The best were also annealed from 450 K with a second learned potential. At each listed coverage DFT took a few steps from the best few of each search, and relaxed the lowest. A lower packing may exist."}, "known_errors": ["This method's transition states missed our check against measurements: r²SCAN+rVV10 put 18 of 19, mostly of small molecules on silicon and metals, lower against the gas than experiments do, and was off by 0.38 eV on average (76% of their mean size, or 3.7 decades in a rate at 250 °C), and rev-vdW-DF2 by 0.30 eV (59%). A second check judged r²SCAN+rVV10's mean errors by pass marks that we fixed beforehand. Its measurements are mostly of small molecules, and its desorptions mostly of weakly bound ones, near 200 K. The 55 free-energy barriers to desorption from metals were 22% off, mostly too high, which passes, but is no better than guessing one value for all (rev-vdW-DF2 was 30% off, mostly too low, and misses). Without Au and Ag r²SCAN+rVV10's error is 32%, which would miss. The 31 on bare oxides and graphite were 18% off, which passes (rev-vdW-DF2 was 29% off, and misses). The 20 prefactors of desorption were 1.5 decades off, mostly too high, which only just passes, but is no better than guessing one value for all. The 16 free-energy barriers to a first reaction on metals were 26% off, mostly too low, which misses (rev-vdW-DF2 was 26% off, mostly too low, and misses). The 14 free-energy barriers to a layer's decomposition on metals were 51% off, mostly too high, which misses, and is no better than guessing one value for all (rev-vdW-DF2 was 50% off, and misses). The worst was four times too high, in a perfect layer that left its fragments no free site, and 3 more layers gave no value. The 10 chances that a precursor reacts at a collision were 4.2 decades off, too high in 8, which misses, and is no better than guessing one value for all (rev-vdW-DF2 was 4.0 decades off, too high in 8, and misses). About half of those references are our estimates from the dose that saturates a face, whereas the calculation is for its best site. The 12 chances that H₂ or CH₄ reacts at a collision with a metal were 1.6 decades off, too high in 12, which passes (rev-vdW-DF2 was 1.0 decades off, too high in 10, and passes). The 43 full layers' densities were 27% off, which misses. On metals the outcome was right for 42 of 43 molecules that react on heating, and 18 of 27 that leave whole, which misses. Another 5 of its slowest cases hadn't ended. No rate was checked for a precursor of Mo, Ru or Hf, on a native oxide, or for any precursor on a layer.", "Of 30 random early layers that were searched again, twice as hard and from another seed, 28 (nine on conductors) were compared in r²SCAN+rVV10, as the other two had since been given another form. The full layer's count changed in 10 (36%), by one molecule in seven and by two in three, so its density is rough. At the same coverage the mean energy of adding moved by 0.05 eV on average (4% of its mean size), either way. The first molecule's moved by over 0.1 eV in five, and by 0.69 eV (32%) at most.", "Every molecule takes one form, that of the first on the clean face, and counts only if it lies about as close to the face as that. Later reactions, such as further bonds to the face or cross-links, are left out, as are the barriers to adding each molecule. The cell holds a whole number of molecules, so the density comes in steps of 0.67 per nm². A real layer has disorder and gaps that so small a cell can't show.", "Energies are electronic ones, extrapolated to no smearing, with no zero-point, thermal or entropy terms and no spin–orbit coupling. They hold for this slab and coverage, and the slab's size wasn't varied for this case.", "These are calculated steps on ideal slabs, and no forecast of whether or where a film grows, even where the methods agree. A rule that we built on such steps called 22 of 50 published cases of selective deposition rightly (44%), where always saying “no selectivity” gets 25."], "doubts": ["Some of these results are doubtful; see the notes after them."], "coverages": {"about": "An energy of adding is the equation's, for each molecule that was added since the row before, and is negative where that is favourable. Heights are those of each molecule's top atom above the clean face's four highest heavy atoms. The hidden share and the widest opening (a circle's diameter) are of the molecules' van der Waals spheres, seen from straight above. The spacing is the mean distance to the nearest molecule's foot. Charges are Bader's, for each molecule's largest fragment. All but the energies are r²SCAN+rVV10's.", "in_order": [{"molecules": 0, "per_nm2": 0.0, "dipole_e_Å": 0.07, "work_function_eV": 4.96}, {"molecules": 1, "per_nm2": 0.7, "energy_of_adding_eV": {"r²SCAN+rVV10": -1.47, "rev-vdW-DF2": -1.23, "optB88-vdW": -1.24, "RPBE": 0.11}, "bonds_to_the_face": {"B–W": {"for_each_molecule": 2.0, "mean_Å": 2.43}, "O–W": {"for_each_molecule": 2.0, "mean_Å": 2.3}}, "heights_Å": [6.0], "spacing_Å": 12.9, "hidden_share": 0.25, "widest_opening_Å": 8.0, "charge_e": -0.56, "dipole_e_Å": 0.87, "work_function_eV": 3.98}, {"molecules": 2, "per_nm2": 1.3, "bonds_to_the_face": {"B–W": {"for_each_molecule": 2.0, "mean_Å": 2.51}, "O–W": {"for_each_molecule": 1.0, "mean_Å": 2.19}}, "heights_Å": [6.0, 6.0], "spacing_Å": 3.4, "hidden_share": 0.49, "widest_opening_Å": 5.5, "charge_e": -0.47, "dipole_e_Å": 1.38, "work_function_eV": 3.37}, {"molecules": 3, "per_nm2": 2.0, "bonds_to_the_face": {"B–W": {"for_each_molecule": 1.7, "mean_Å": 2.44}, "O–W": {"for_each_molecule": 1.7, "mean_Å": 2.33}}, "heights_Å": [5.7, 6.0, 6.0], "spacing_Å": 4.2, "hidden_share": 0.73, "widest_opening_Å": 3.7, "charge_e": -0.57, "dipole_e_Å": 1.77, "work_function_eV": 2.89}, {"molecules": 4, "per_nm2": 2.7, "is": "the full layer", "bonds_to_the_face": {"B–W": {"for_each_molecule": 1.5, "mean_Å": 2.39}, "O–W": {"for_each_molecule": 1.2, "mean_Å": 2.28}}, "heights_Å": [5.7, 5.8, 6.1, 6.2], "spacing_Å": 4.4, "hidden_share": 0.93, "widest_opening_Å": 1.4, "charge_e": -0.59, "dipole_e_Å": 1.98, "work_function_eV": 2.63}, {"molecules": 5, "per_nm2": 3.4, "is": "one more than the full layer", "bonds_to_the_face": {"B–W": {"for_each_molecule": 1.8, "mean_Å": 2.45}, "O–W": {"for_each_molecule": 1.0, "mean_Å": 2.27}}, "heights_Å": [5.6, 5.8, 5.9, 6.1, 7.0], "spacing_Å": 4.2, "hidden_share": 0.98, "widest_opening_Å": 0.7, "charge_e": -0.55, "dipole_e_Å": 2.12, "work_function_eV": 2.47}]}, "full_layer": {"criterion": "By our own criterion the layer is full once further molecules would each gain over 1.6 eV less than the first, on average. That is, roughly and within bounds of our own, how much more weakly a molecule could bind and still be taken up and stay at 200 °C.", "molecules": 4, "per_nm2": 2.7, "count_by_each_method_among_the_listed_coverages": {"r²SCAN+rVV10": 4, "rev-vdW-DF2": 4, "optB88-vdW": 4, "RPBE": 4}}, "values": [{"quantity": "the energy of adding the first molecule", "eV": {"r²SCAN+rVV10": -1.47, "rev-vdW-DF2": -1.23, "optB88-vdW": -1.24, "RPBE": 0.11}, "agreement": "The slab's 3 methods with dispersion agree on the sign, and span 0.24 eV, or 16% of r²SCAN+rVV10's value. RPBE, without dispersion, has the opposite sign to r²SCAN+rVV10."}, {"quantity": "the mean energy of adding a molecule, up to the full layer", "eV": {"r²SCAN+rVV10": -1.46, "rev-vdW-DF2": -1.2, "optB88-vdW": -1.28, "RPBE": 0.49}, "agreement": "The slab's 3 methods with dispersion agree on the sign, and span 0.26 eV, or 18% of r²SCAN+rVV10's value. RPBE, without dispersion, has the opposite sign to r²SCAN+rVV10."}], "notes": ["On a 3×3 mesh of k-points, r²SCAN+rVV10 moves the first molecule's energy by -0.10 eV (7%).", "On a 3×3 mesh of k-points, r²SCAN+rVV10 moves the full layer's mean energy by -0.03 eV (2%).", "optB88-vdW's values are less sure, since the program warned of the cell with 5 molecules (density in vacuum).", "rev-vdW-DF2's values are less sure, since the program warned of the cell with 5 molecules (density in vacuum).", "RPBE's values are less sure, since the program warned of the cell with 5 molecules (density in vacuum)."], "structure": {"about": "The full layer as r²SCAN+rVV10 relaxed it, in Å, without the hydrogens on carbon. The vacuum lies along +z.", "cell_in_the_plane": [[12.94, 0.0], [-5.99, 11.47]], "molecules": ["B -2.47 8.18 14.46; O -1.25 8.16 15.17; C -1.25 9.24 16.18; C -0.56 8.69 17.41; C -0.48 10.44 15.67; C -2.78 9.55 16.34; C -3.10 10.99 16.62; C -3.48 8.65 17.34; O -3.32 9.17 15.03", "B 9.36 5.93 14.54; O 8.38 5.95 15.54; C 8.48 4.75 16.37; C 8.10 5.14 17.79; C 7.51 3.71 15.83; C 9.96 4.30 16.19; C 10.18 2.80 16.23; C 10.94 5.00 17.13; O 10.27 4.84 14.86", "B 3.00 8.71 14.46; O 2.60 8.56 15.79; C 3.55 9.23 16.67; C 3.11 10.69 16.79; C 3.50 8.55 18.03; C 4.92 9.07 15.95; C 5.60 7.75 16.20; C 5.88 10.23 16.13; O 4.45 9.04 14.52", "B 3.91 2.85 14.65; O 4.14 2.44 15.97; C 3.47 3.33 16.91; C 3.05 2.55 18.14; C 4.46 4.41 17.31; C 2.27 3.88 16.09; C 1.86 5.31 16.40; C 1.07 2.96 16.08; O 2.88 3.87 14.75"], "atoms_of_the_face_that_they_are_bonded_to": "W 2.29 3.85 12.68; W -0.59 8.17 12.71; W 4.98 2.22 12.72; W 4.64 7.60 12.68; W 1.90 9.31 12.62; W 7.34 6.01 12.66; W 4.47 10.40 12.72; W 10.08 4.31 12.70; W -3.11 7.07 12.65; W -3.29 9.87 12.71"}, "notes_on_the_results": {"doubts": ["The program warned of the cell with 5 molecules (density in vacuum)."]}, "run_times": ["search for a layer's packing with the learned potential PET-MAD and D3(BJ), 5 runs (105 to 189 atoms): 302 to 621 s each on 32 vCPUs (AMD EPYC, Intel Xeon).", "r²SCAN+rVV10 relaxation, with the learned potential PET-MAD choosing the steps, 3 runs (84 to 147 atoms): 116 to 305 s each on 16 vCPUs (AMD EPYC, Intel Xeon).", "r²SCAN+rVV10 single point, with a search for lower electronic states, 10 runs (84 to 189 atoms): 706 to 2,234 s each on 16 vCPUs (AMD EPYC, Intel Xeon).", "anneals by molecular dynamics, and relaxations with a learned potential, and not DFT, 5 runs (105 to 189 atoms): 129 to 157 s each on one shared H100.", "r²SCAN+rVV10 start of a relaxation, with the learned potential PET-MAD choosing the steps, 25 runs (105 to 189 atoms): 110 to 658 s each on 16 vCPUs (AMD EPYC, Intel Xeon).", "r²SCAN+rVV10 relaxation of a molecule in the DFT code, with the learned potential PET-MAD choosing the steps, 2 runs (2 to 22 atoms): 11 to 31 s each on 8 vCPUs (AMD EPYC).", "r²SCAN+rVV10 single point of a molecule in the DFT code, with a search for lower electronic states, 2 runs (2 to 22 atoms): 20 to 42 s each on 8 vCPUs (AMD EPYC).", "search for a layer's weakest molecule with the learned potential PET-MAD and D3(BJ) (168 atoms): 70 s on 16 vCPUs (AMD EPYC).", "rev-vdW-DF2 single point, with a search for lower electronic states, 7 runs (84 to 189 atoms): 349 to 3,443 s each on 16 vCPUs (AMD EPYC, Intel Xeon).", "optB88-vdW single point, with a search for lower electronic states, 7 runs (84 to 189 atoms): 382 to 616 s each on 16 vCPUs (AMD EPYC, Intel Xeon).", "RPBE single point, with a search for lower electronic states, 7 runs (84 to 189 atoms): 347 to 872 s each on 16 vCPUs (AMD EPYC, Intel Xeon).", "rev-vdW-DF2 single point of a molecule in the DFT code, with a search for lower electronic states, 2 runs (2 to 22 atoms): 18 to 40 s each on 8 vCPUs (AMD EPYC, Intel Xeon).", "optB88-vdW single point of a molecule in the DFT code, with a search for lower electronic states, 2 runs (2 to 22 atoms): 16 to 40 s each on 8 vCPUs (AMD EPYC, Intel Xeon).", "RPBE single point of a molecule in the DFT code, with a search for lower electronic states, 2 runs (2 to 22 atoms): 9 to 15 s each on 8 vCPUs (AMD EPYC).", "r²SCAN+rVV10 single point, with a search for lower electronic states (168 atoms): 860 s on 32 vCPUs (AMD EPYC)."]}